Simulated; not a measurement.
{"what": "the Hf 4f XPS line, atom by atom", "series": ["the Hf 4f line in this stack, by the atom's bonds and depth, with typical atoms of the commonest and the most unlike bondings", "the Hf 4f line of Hf in each bonding at an interface, from that of the amorphous HfO₂ there, by the stack"], "stack": "HfO₂ on Ga-terminated GaAs(001)", "model": "The clean cell has 215 atoms and is 11.3 × 11.3 Å in the plane. It repeats 15 Å of GaAs and 13 Å of amorphous HfO₂, with no vacuum. The cell is a periodic stack of 15 Å of GaAs(001), at its own r²SCAN lattice in the plane, and 13 Å of amorphous HfO₂, of about 9.5 g/cm³. The channel's two faces have 30 Ga–O and 2 Ga–H bonds. The film has just enough oxygen to close every shell. The learned potentials NEP89 and PET-MAD melted the film and cooled it over about 160 ps, with restraints that kept the faces' chosen bonds, the layers and a small dipole, and kept it from crystallising. It was chosen from several such quenches for a clean gap and a weak field in the channel, in r²SCAN. r²SCAN made and undid 12 defects in it, to let it settle, and relaxed its atoms and its period. A real interface has many local structures, and this is only one model.", "method": "XPS binding energies by ΔSCF in VASP 6.6.1, with plane waves to 420 eV and PAW potentials, in the screened hybrid HSE06, the meta-GGA r²SCAN and the GGA PBEsol, each self-consistent. A binding energy is the total energy with one core electron taken from one atom, less the ground state's, with the atoms held. The valence electrons relax about the hole. The hole is spherical and has no spin, and the other core electrons are frozen, so there are no multiplets, spin–orbit splittings, satellites or widths. The structures were relaxed beforehand in our DFT code's HSE06. The runs have the one k-point (¼, ¼, ¼). The electron leaves the cell, and the hole's periodic images are removed by this study's own solution of Komsa and Pasquarello's model, with the layers' calculated optical permittivities. That leaves a lone hole at its nearest interface, with the thick layer on each side going on for ever, and with any layer of under 8.5 Å between them as it is. No layer has free carriers. The PAW files are As_GW, Ga_d, H, Hf_sv_GW and O. VASP's warning from BRMIX comes once, as a charged cell's run starts from neutral atoms' densities, and is harmless there. Where mixing didn't settle, a run went on by direct minimisation, and any error from FEXCP is that first try's.", "known_errors": "Against measurements, this study's HSE06 values (r²SCAN's at metals) were off on average by 0.32 eV (28.4%) in 55 shifts of atoms at interfaces or defects (with the right sign in 50 of the 51 of 0.3 eV or more), 0.33 eV (12.1%) in 16 shifts between layers (with the right sign in 16 of the 16 of 0.3 eV or more) and 0.42 eV (42% of a typical shift of 1 eV) in 38 lines counted from another element's or from a metal's Fermi level. Our marks are 25% with nine right signs in ten for each of the first two groups, and 0.5 eV for the third. By those, the first misses. Without GeO₂'s values, whose miss led us to change Ge's PAW file, the first group was 0.29 eV (26.6%) off, and the first misses. 49 more measured values have no calculated one. A measured peak's assignment to a bonding is itself often inferred, and some were measured on another shell, as Ga's and Ge's 3d. As a test of the frozen core, HSE06's shifts between gas molecules were set against all-electron ΔSCF in PySCF: Hf 4f was, on average over 3 shifts, 0.29 eV (21%) too large. In r²SCAN, a cell of twice the area moved six shifts in three clean stacks by up to 0.04 eV (4% of a shift of 1 eV), and a 4 × 4 mesh of k-points by up to 0.01. A shift between two layers includes this model's interface dipole. Its error can only be judged from the band offsets, which have the functional's own error too. In our DFT code's HSE06 its barrier for holes from GaAs into amorphous HfO₂, as a mean over its interfaces, is 0.19 eV (8%) under the median of 3 laboratories' measurements, which span 0.8 eV.", "conventions": "A shift is positive where the binding energy is higher, and counts from a layer's mean line in the clean stack: Hf 4f from that of the amorphous HfO₂. A mean line is that of the layer's regular inner atoms, with their mean initial state and the mean screening of up to three of them. A shift's initial-state part is that of the core's Kohn–Sham level in the ground state, and its final-state part is the rest, which comes from how the hole is screened. Each binding energy is calculated as a difference from the same line in a gas. A shift uses no measured value. The valence edge of GaAs is its bulk's, at the layer's middle in the clean stack, in each functional's own bands, and a crystal's includes spin–orbit coupling. Its distance from this cell's last filled level is our DFT code's, with r²SCAN's for PBEsol. A measurement from the Fermi level is higher by that level's height over the edge. An IAO charge is an atom's charge in our DFT code's intrinsic atomic orbitals, in HSE06, without the hole. Atoms keep their numbers in the clean stack. A depth counts from the plane that divides two layers, which an interface's own atoms can lie on either side of. Interface 1 is the upper cation-terminated (001) face of GaAs under HfO₂. Interface 2 is the lower cation-terminated (001) face of GaAs under HfO₂.", "mean_lines": [{"line": "Hf 4f", "layer": "amorphous HfO₂", "inner_atoms": 18, "of_which_a_hole_counts_in_the_mean": 3, "shift_eV": "the zero", "Hf 4f binding energy from the valence edge of GaAs, less that of gaseous HfF₄ from the vacuum, eV": {"HSE06": -9.43, "r²SCAN": -9.12, "PBEsol": -8.93}, "standard_deviation_of_their_initial_state_shifts_in_PBEsol_eV": 0.26, "slope_of_the_layer's_initial_state_shifts_along_z_in_PBEsol_eV_per_nm": 0.03, "part of the line that is screening by the other layers, in the continuum model, eV": -0.07}], "atoms_with_a_hole": [{"atom": "Hf205", "place": "1.9 Å into the amorphous HfO₂ from interface 1", "bonds_angstrom": {"O203": 1.983, "O129": 2.07, "O177": 2.094, "O90": 2.121, "O93": 2.132, "O121": 2.159}, "iao_charge": 1.55, "Hf 4f shift, eV": {"HSE06": -0.38, "r²SCAN": -0.36, "PBEsol": -0.36}, "parts_of_PBEsol's_shift_eV": {"initial_state": -0.27, "final_state": -0.09}}, {"atom": "Hf174", "place": "2.9 Å into the amorphous HfO₂ from interface 1", "bonds_angstrom": {"O121": 1.99, "O139": 2.094, "O129": 2.095, "O181": 2.114, "O193": 2.134, "O100": 2.187, "O95": 2.829}, "iao_charge": 1.51, "Hf 4f shift, eV": {"HSE06": -0.23, "r²SCAN": -0.23, "PBEsol": -0.23}, "parts_of_PBEsol's_shift_eV": {"initial_state": -0.17, "final_state": -0.06}}, {"atom": "Hf116", "place": "6.1 Å into the amorphous HfO₂ from interface 1", "bonds_angstrom": {"O151": 2.019, "O161": 2.061, "O196": 2.087, "O149": 2.158, "O146": 2.197, "O206": 2.355, "O199": 2.474}, "iao_charge": 1.58, "Hf 4f shift, eV": {"HSE06": 0.28, "r²SCAN": 0.27, "PBEsol": 0.25}, "parts_of_PBEsol's_shift_eV": {"initial_state": 0.29, "final_state": -0.04}}, {"atom": "Hf142", "place": "6.1 Å into the amorphous HfO₂ from interface 2", "bonds_angstrom": {"O144": 2.019, "O135": 2.025, "O201": 2.047, "O187": 2.088, "O134": 2.173, "O130": 2.186}, "iao_charge": 1.52, "Hf 4f shift, eV": {"HSE06": -0.05, "r²SCAN": -0.04, "PBEsol": -0.05}, "parts_of_PBEsol's_shift_eV": {"initial_state": -0.04, "final_state": -0.01}}, {"atom": "Hf200", "place": "5.3 Å into the amorphous HfO₂ from interface 2", "bonds_angstrom": {"O146": 1.958, "O166": 2.002, "O178": 2.026, "O130": 2.062, "O138": 2.132, "O144": 2.166}, "iao_charge": 1.45, "Hf 4f shift, eV": {"HSE06": -0.44, "r²SCAN": -0.42, "PBEsol": -0.41}, "parts_of_PBEsol's_shift_eV": {"initial_state": -0.46, "final_state": 0.05}}, {"atom": "Hf195", "place": "2.3 Å into the amorphous HfO₂ from interface 2", "bonds_angstrom": {"O136": 2.052, "O133": 2.085, "O111": 2.107, "O186": 2.127, "O210": 2.178, "O208": 2.245, "O184": 2.378, "H112": 2.429}, "iao_charge": 1.52, "Hf 4f shift, eV": {"HSE06": -0.13, "r²SCAN": -0.12, "PBEsol": -0.13}, "parts_of_PBEsol's_shift_eV": {"initial_state": 0.05, "final_state": -0.18}}, {"atom": "Hf115", "place": "1.9 Å into the amorphous HfO₂ from interface 2", "bonds_angstrom": {"O143": 1.965, "O107": 1.986, "O133": 2.018, "O110": 2.084, "O197": 2.312, "O208": 2.552}, "iao_charge": 1.58, "Hf 4f shift, eV": {"HSE06": 0.14, "r²SCAN": 0.11, "PBEsol": 0.11}, "parts_of_PBEsol's_shift_eV": {"initial_state": 0.2, "final_state": -0.09}}], "agreement_of_the_functionals_on_those_shifts": {"margin": 0.1, "all methods": {"on_each_atom's_sign": {"agree": 6, "disagree": 0, "too_close_to_tell": 1}, "on_each_pair's_order": {"agree": 18, "disagree": 0, "too_close_to_tell": 3}}, "r²SCAN against HSE06": {"on_each_atom's_sign": {"agree": 6, "disagree": 0, "too_close_to_tell": 1}, "on_each_pair's_order": {"agree": 18, "disagree": 0, "too_close_to_tell": 3}, "mean_difference": 0.00286, "mean_absolute_difference_as_percent_of_the_mean_size": 6.1, "mean_absolute_difference_in_changes_between_atoms_as_percent_of_their_mean_size": 6.5}, "PBEsol against HSE06": {"on_each_atom's_sign": {"agree": 6, "disagree": 0, "too_close_to_tell": 1}, "on_each_pair's_order": {"agree": 18, "disagree": 0, "too_close_to_tell": 3}, "mean_difference": -0.00143, "mean_absolute_difference_as_percent_of_the_mean_size": 6.7, "mean_absolute_difference_in_changes_between_atoms_as_percent_of_their_mean_size": 8.3}}, "PBEsol's initial-state shifts of all the Hf atoms, with no hole": [{"layer": "amorphous HfO₂", "bonded_to": "seven O and one H", "atoms": 1, "mean_eV": 0.05}, {"layer": "amorphous HfO₂", "bonded_to": "five O", "atoms": 1, "mean_eV": -0.14}, {"layer": "amorphous HfO₂", "bonded_to": "six O", "atoms": 24, "mean_eV": -0.04, "range_eV": [-0.58, 0.37]}, {"layer": "amorphous HfO₂", "bonded_to": "seven O", "atoms": 12, "mean_eV": 0.1, "range_eV": [-0.23, 0.68]}], "median minutes for one hole on 32 CPUs, with each functional starting from the last one's orbitals": {"PBEsol": 11.2, "r²SCAN": 7.8, "HSE06": 42.4}, "run_times": ["single points of the ground state in VASP, in PBEsol, then r²SCAN, then HSE06 (215 atoms): 4,150 s on 32 vCPUs (Intel Xeon).", "single points with a core hole in VASP, in PBEsol, then r²SCAN, then HSE06, 7 runs (215 atoms): 2,575 to 6,682 s each on 32 vCPUs (AMD EPYC)."]}